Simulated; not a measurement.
{"formula": "C5H7N3", "space_group": "P2_12_12_1", "property": "relaxed structure and formation energy", "method": {"name": "r²SCAN+rVV10", "program": "dft", "known_error": "On molecular and organic crystals with hydrogen in our tests, none with a Hubbard U, it put 14 formation energies 0.1 eV per atom below their measured enthalpies, and made volumes 5% too small, on average. Its competing phases and elements may have used any of our builds. Put on one zero, their energies agreed within 0.13 meV per atom in nine of ten, but about one magnetic run in fifty ended in another state."}, "notes": ["The hull is built from a list of measured and predicted phases of these elements, in the same method. Most of those were relaxed by a learned potential and then loosely by DFT, which in a few left the potential's cell as it was.", "The formation energy leaves out zero-point energy, which matters with so much hydrogen, and in our tests those of compounds rich in N–H bonds lay 0.06 to 0.19 eV per atom below their measured enthalpies.", "The cohesive energy is relative to free atoms, and not to free molecules.", "An organic compound can lie far above the hull and still keep, since its bonds change only over high barriers.", "The groups are judged by their atoms' distances, and leave out bonds to metals.", "A label such as C1 counts that element's sites, in the structure's order.", "The formation energy is relative to graphite, H₂ molecules and N₂ molecules.", "In a crystal of molecules, the gap in r²SCAN+rVV10 was typically 35 to 45% narrower than by G₀W₀ in our tests."], "values": {"formation_energy_eV_per_atom": -0.105, "energy_above_hull_meV_per_atom": 127, "cohesive_energy_eV_per_atom": 4.72, "band_gap_eV": 3.5, "gap_is_direct": false, "least_direct_gap_eV": 3.59, "density_g_per_cm3": 1.47, "volume_Å3_per_atom": 8.21, "magnetic_order": "none", "covalent_groups_of_non_metals_per_formula_unit": {"C5H7N3": 1}, "dimensions_of_bonding": 0, "is_polar": false, "nearest_neighbours_Å": {"H–N": 1.01, "C–H": 1.08, "C–N": 1.34}, "neighbours": {"C1 and C5": "1 N at 1.36 to 1.39 Å and 2 C at 1.39 to 1.42 Å", "C2 and C4": "1 H at 1.09 Å, 1 N at 1.34 Å and 1 C at 1.38 to 1.39 Å (N–C–C 123 to 125°)", "C3": "1 H at 1.08 Å and 2 C at 1.38 and 1.40 Å (C–C–C 120°)", "H1": "1 N at 1.01 Å, facing 1 N at 2.41 Å (N–H···N 129°)", "H2, H6 and H7": "1 C at 1.08 to 1.09 Å", "H3, H4 and H5": "1 N at 1.02 Å, facing 1 N at 2.05 to 2.16 Å (N–H···N 155 to 177°)", "N1 and N2": "2 H at 1.01 to 1.02 Å (113 to 117° apart) and 1 C at 1.36 to 1.39 Å", "N3": "2 C at 1.34 Å (117° apart)"}, "lowest_mixture_of_other_formulas": [{"formula": "NH3", "space_group": "P2_13", "share_of_atoms": 0.533, "formation_energy_eV_per_atom": -0.365, "structure_is_from": "the Materials Project"}, {"formula": "C", "share_of_atoms": 0.3}, {"formula": "C3H6N6", "space_group": "P2_1/c", "share_of_atoms": 0.167, "formation_energy_eV_per_atom": -0.23}], "energy_above_that_mixture_meV_per_atom": 127}, "measured": ["Measured at 120 K: a = 5.582 Å, b = 7.352 Å and c = 12.579 Å (Rubin-Preminger and Englert, Acta Crystallographica E, 2007; COD 2212063). The relaxed volume is 4.5% smaller. In the measured cell, the relaxed fractional coordinates put every atom but H within 0.12 Å of its measured place, and every H within 0.20 Å. A measured place of H is often rough, above all where it was found with X-rays, which hardly see H and put it too near the atom that it is bonded to.", "Measured: volume 8.60 Å³/atom (120 K, diffraction)."], "structure": {"cell": {"a": 5.552, "b": 7.121, "c": 12.466}, "sites": [["C", "4a", 0.0335, 0.0402, 0.3589], ["C", "4a", 0.0602, 0.5478, 0.9523], ["C", "4a", 0.1213, 0.5899, 0.0571], ["C", "4a", 0.205, 0.0856, 0.9952], ["C", "4a", 0.2492, 0.9459, 0.3872], ["H", "4a", 0.0594, 0.6723, 0.6668], ["H", "4a", 0.0378, 0.1544, 0.0179], ["H", "4a", 0.0843, 0.0385, 0.7407], ["H", "4a", 0.1065, 0.0585, 0.1971], ["H", "4a", 0.1575, 0.6663, 0.2611], ["H", "4a", 0.1825, 0.5859, 0.8877], ["H", "4a", 0.2106, 0.3389, 0.5743], ["N", "4a", 0.022, 0.574, 0.2455], ["N", "4a", 0.1002, 0.1217, 0.8066], ["N", "4a", 0.1455, 0.9623, 0.5754]], "relaxed_in": "r²SCAN+rVV10", "before_relaxation": {"source": "a measured one from the Crystallography Open Database", "space_group": "P2_12_12_1", "cell": {"a": 5.582, "b": 7.352, "c": 12.579}, "sites": [["C", "4a", 0.0357, 0.0466, 0.3623], ["C", "4a", 0.0607, 0.5493, 0.951], ["C", "4a", 0.1169, 0.5952, 0.0546], ["C", "4a", 0.2151, 0.0877, 0.9966], ["C", "4a", 0.2441, 0.9479, 0.39], ["H", "4a", 0.0323, 0.6671, 0.666], ["H", "4a", 0.0721, 0.1508, 0.0144], ["H", "4a", 0.086, 0.0457, 0.7534], ["H", "4a", 0.1019, 0.0706, 0.2105], ["H", "4a", 0.1313, 0.6691, 0.2511], ["H", "4a", 0.1696, 0.5833, 0.8964], ["H", "4a", 0.2398, 0.3398, 0.5693], ["N", "4a", 0.0142, 0.5869, 0.2408], ["N", "4a", 0.1059, 0.1199, 0.8096], ["N", "4a", 0.1389, 0.9595, 0.577]]}}, "notes_on_the_results": {"notes": ["DFT reaches this structure both by itself and after a learned potential has taken the relaxation's first steps. No distortion of lower symmetry was looked for, except any that an order of spins or orbitals brings, so the crystal may be unstable against one.", "The strongest bonds, judged by their lengths, form separate C₅H₇N₃ groups, and the shortest contact between those is H–N at 2.05 Å. Between atoms other than H it is N–N at 3.07 Å.", "Another structure of this formula, in space group P4_2bc, made of separate C₅H₇N₃ molecules whose atoms are bonded differently, lies 2 meV per atom below the crystal, which counts as a tie, and its volume is about 2% larger.", "The relaxed crystal is itself among the listed phases, and the Materials Project or the COD lists a sample in its space group.", "No moments survive from a start with parallel spins.", "The band gap is indirect, from Γ to the zone-boundary point k = (0.5, 0, 0). The least direct gap lies at Γ. Here k is in the reciprocal axes of the conventional cell."]}, "run_times": {"relaxation_and_ground_state": ["The learned potential PET-MAD, first guess at the structure, which DFT may not use (60 atoms): 33 s on 4 vCPUs (Intel Xeon).", "r²SCAN+rVV10 single point, 2 runs (60 atoms, 16 k-points, spin-polarised): 30 to 51 s each on 4 vCPUs.", "r²SCAN+rVV10 relaxation, 3 runs (60 atoms): from 19 s (24 k-points, 2 steps) to 39 s (16 k-points, 13 steps) on 16 vCPUs (AMD EPYC), summing to 80 s.", "r²SCAN+rVV10 relaxation (60 atoms, 12 k-points, 11 steps): 47 s on 4 vCPUs (AMD EPYC 9R45).", "r²SCAN+rVV10 single point with band energies (60 atoms, 24 k-points, bands at 61 k-points): 3 s on one H100 GPU.", "r²SCAN+rVV10 single point with band energies (60 atoms, 24 k-points, bands at 8 k-points): 23 s on 4 vCPUs (AMD EPYC 9R45).", "Together these used 34 vCPU-minutes and 3 s of an H100."]}}